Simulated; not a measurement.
{"formula": "LaAgSnTe3", "space_group": "Cmcm", "property": "refractive index and optical absorption", "method": {"name": "r²SCAN+rVV10 by independent particles, moved to HSE06's gap, without excitons, local fields, phonons or spin–orbit coupling", "program": "dft", "known_error": "In our tests on 54 crystals with direct gaps over 1.2 eV, it missed the refractive index measured below the gap by 3% on average, while Abbe numbers were about a quarter too high, and absorption near the edge was often only half the measured."}, "notes": ["If p, d or f levels of Te form a band edge, spin–orbit coupling mixes them, which can brighten a weak or forbidden transition, though not one that parity forbids, and can shrink the spread between polarisations. r²SCAN+rVV10 misplaces the f levels of La, so the transitions from or to them are unreliable.", "The onsets share the error of HSE06's gap. In our tests on 80 compounds of Cu or Ag, HSE06 missed the measured gap by 0.35 eV on average, and was usually too narrow.", "Coordinates of k are in the reciprocal axes of the conventional cell.", "The remaining notes are on the crystal's structure and ground state.", "r²SCAN+rVV10 puts Cu's and Ag's filled d levels too high, so such a compound's gap is typically 0.6 to 1.1 eV too narrow, and can close."], "caution": "Some of these results are doubtful; see the notes after them.", "structure": {"cell": {"a": 4.4, "b": 14.668, "c": 11.617}, "sites": [["Ag", "4c", 0, 0.477, 0.25], ["La", "4a", 0, 0, 0], ["Sn", "4c", 0, 0.7688, 0.25], ["Te", "4c", 0, 0.0984, 0.25], ["Te", "8f", 0, 0.3496, 0.0704]], "relaxed_in": "r²SCAN+rVV10", "starting_structure": "a calculated one from the Open Quantum Materials Database"}, "values": {"refractive_index_at_long_wavelengths": 3.6, "electronic_permittivity": 12.9, "refractive_index_at_589_nm": 4.93, "refractive_index_at_589_nm_by_polarisation": {"along a": 5.54, "along b": 4.83, "along c": 4.36}, "birefringence_at_long_wavelengths": 0.434, "birefringence_at_589_nm": 1.175, "abbe_number": null, "onset_of_direct_absorption_at_1_per_μm_eV": 1.73, "onset_above_band_gap_eV": 0.79, "onset_of_direct_absorption_at_10_per_μm_eV": 2.01, "direct_absorption_at_589_nm_per_μm": 14, "efficiency_of_an_ideal_solar_cell_0.5_μm_thick_by_direct_absorption_percent": 13.5}, "ground_state": {"method": "r²SCAN+rVV10", "program": "dft", "energy_above_hull_meV_per_atom": 88, "magnetic_order": "none"}, "notes_on_the_results": {"notes": ["Every transition is moved up by 0.30 eV, which makes the least direct gap 1.56 eV, as in HSE06. The band gap in HSE06 is 0.94 eV, and without phonons nothing is absorbed between the two.", "The transition across r²SCAN+rVV10's least direct gap, at the zone-boundary point k = (0.5, 0.5, 0), is weak: its Kane energy 2|p|²/m is 0.36 eV, as a mean over polarisations (0.00 along a, 0.00 along b and 1.1 along c). The first transition at that point whose mean Kane energy is 1 eV or more lies 0.95 eV higher.", "Some polarisation reaches 1 per μm at 1.58 eV, and at 1.77 eV all of them do, a spread of 0.19 eV. By axis, it is first reached at 1.75 eV along a, 1.77 eV along b and 1.58 eV along c.", "Up to 9 eV, the mean ε₂, smoothed by 0.1 eV, has a peak of 27 at 2.9 eV.", "Light of 589 nm lies above the direct gap, so the index there is the real part of a complex one, which we haven't tested and which can change fast with the wavelength. The mean index rises by 0.5446 from 656 to 486 nm, for an Abbe number of 7.2, which doesn't count, since the crystal absorbs at or near those wavelengths.", "Sunlight (AM1.5G) offers 51.2 mA/cm² above the band gap of 0.94 eV, of which a film 500 nm thick on a mirror, with no reflection at its front, absorbs 23.1 by direct transitions. With only the radiative loss of a perfect absorber with that gap, a film's efficiency would be 13.5%. With so indirect a gap a real film also absorbs with a phonon's help, as silicon does, and could be far more efficient.", "Spin–orbit coupling, which is left out, narrows the least direct gap by 0.12 eV, and may move the onsets by as much."]}, "run_times": {"this_property": ["HSE06 single point with band energies (12 atoms, 48 k-points, bands at 2 k-points): 23 s on 16 vCPUs (AMD EPYC).", "HSE06 single point (12 atoms, 48 k-points): 51 s on 16 vCPUs (Intel Xeon).", "r²SCAN+rVV10 single point with independent-particle optics (12 atoms, 96 k-points, 182 bands, k·p interpolation between the k-points): 6.2 min on 4 vCPUs (Intel Xeon).", "r²SCAN+rVV10 single point with independent-particle optics (12 atoms, 96 k-points, 1 k-point for the optics, 44 empty bands): 2.2 min on 4 vCPUs (Intel Xeon).", "Together these used 53 vCPU-minutes."]}}